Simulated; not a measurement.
{"series": "Ions by the loss of X from GeX, in the gas", "what_changes": "the ligand X", "about": "These values are gathered from the members' own records, and the series may have further members that aren't given here. A pair of members is compared in the methods that have both. The methods disagree on it if two put it in opposite orders, each by more than any stated margin, and it's otherwise too close to tell if one is within that margin. Signs are counted likewise. A percentage is null where the mean size is within the margin. Agreement between methods doesn't show that they're right.", "quantities": [{"quantity": "the threshold at 0 K of dissociative attachment, with the electron on what is lost, in eV", "methods_and_checks": ["A threshold is the least energy that an electron has to bring for the parts at rest, with no barrier or resonance calculated, and a negative one means that the step gives out energy. Single points in PySCF, in a triple-zeta basis with diffuse functions (quadruple zeta for CCSD(T)), on ωB97X-D3(BJ) structures, with a shared spin–orbit shift and, unless the value is vertical, zero-point energy. A member may never have been made. Each ion has the lowest form that any start reached. Other isomers weren't searched for, and may lie lower. Thresholds of attachment aren't checked against measurements."], "members": [{"member": "e⁻ + GeH → Ge + H⁻ (X = H)", "note": "One determinant may give only part of the spin–orbit lowering of the free Ge, so thresholds that produce it may be too high.", "ωB97M-V": 2.04, "PBE0-D3(BJ)": 2.15, "r²SCAN-D4": 2.13, "B2GP-PLYP-D3(BJ)": 2.23, "CCSD(T)": 2.07}, {"member": "e⁻ + GeMe → Ge + CH3⁻ (X = Me)", "note": "One determinant may give only part of the spin–orbit lowering of the free Ge, so thresholds that produce it may be too high.", "ωB97M-V": 2.56, "PBE0-D3(BJ)": 2.67, "r²SCAN-D4": 2.63, "B2GP-PLYP-D3(BJ)": 2.61, "CCSD(T)": 2.51}, {"member": "e⁻ + GeEt → Ge + C2H5⁻ (X = Et)", "note": "One determinant may give only part of the spin–orbit lowering of the free Ge, so thresholds that produce it may be too high.", "ωB97M-V": 2.67, "PBE0-D3(BJ)": 2.79, "r²SCAN-D4": 2.74, "B2GP-PLYP-D3(BJ)": 2.76, "CCSD(T)": 2.64}, {"member": "e⁻ + Ge(CF3) → Ge + CF3⁻ (X = CF3, trifluoromethyl)", "note": "One determinant may give only part of the spin–orbit lowering of the free Ge, so thresholds that produce it may be too high.", "ωB97M-V": 0.79, "PBE0-D3(BJ)": 0.98, "r²SCAN-D4": 0.95, "B2GP-PLYP-D3(BJ)": 0.88, "CCSD(T)": 0.79}, {"member": "e⁻ + Ge(vinyl) → Ge + C2H3⁻ (X = vinyl, vinyl)", "note": "One determinant may give only part of the spin–orbit lowering of the free Ge, so thresholds that produce it may be too high.", "ωB97M-V": 2.31, "PBE0-D3(BJ)": 2.49, "r²SCAN-D4": 2.47, "B2GP-PLYP-D3(BJ)": 2.46, "CCSD(T)": 2.32}, {"member": "e⁻ + Ge(SiH3) → Ge + SiH3⁻ (X = SiH3, silyl)", "note": "One determinant may give only part of the spin–orbit lowering of the free Ge, so thresholds that produce it may be too high.", "ωB97M-V": 0.91, "PBE0-D3(BJ)": 1.04, "r²SCAN-D4": 1.03, "B2GP-PLYP-D3(BJ)": 1.1, "CCSD(T)": 0.93}, {"member": "e⁻ + GeF → Ge + F⁻ (X = F)", "note": "One determinant may give only part of the spin–orbit lowering of the free Ge, so thresholds that produce it may be too high.", "ωB97M-V": 1.94, "PBE0-D3(BJ)": 1.96, "r²SCAN-D4": 2.04, "B2GP-PLYP-D3(BJ)": 1.91, "CCSD(T)": 1.89}, {"member": "e⁻ + GeCl → Ge + Cl⁻ (X = Cl)", "note": "One determinant may give only part of the spin–orbit lowering of the free Ge, so thresholds that produce it may be too high.", "ωB97M-V": 0.48, "PBE0-D3(BJ)": 0.57, "r²SCAN-D4": 0.6, "B2GP-PLYP-D3(BJ)": 0.52, "CCSD(T)": 0.45}, {"member": "e⁻ + GeBr → Ge + Br⁻ (X = Br)", "note": "One determinant may give only part of the spin–orbit lowering of the free Ge, so thresholds that produce it may be too high.", "ωB97M-V": 0.2, "PBE0-D3(BJ)": 0.31, "r²SCAN-D4": 0.33, "B2GP-PLYP-D3(BJ)": 0.28, "CCSD(T)": 0.15}, {"member": "e⁻ + GeI → Ge + I⁻ (X = I)", "note": "One determinant may give only part of the spin–orbit lowering of the free Ge, so thresholds that produce it may be too high.", "ωB97M-V": -0.15, "PBE0-D3(BJ)": 0.01, "r²SCAN-D4": 0.02, "B2GP-PLYP-D3(BJ)": 0.0, "CCSD(T)": -0.16}, {"member": "e⁻ + Ge(NH2) → Ge + NH2⁻ (X = NH2, amido)", "note": "One determinant may give only part of the spin–orbit lowering of the free Ge, so thresholds that produce it may be too high.", "ωB97M-V": 2.96, "PBE0-D3(BJ)": 3.06, "r²SCAN-D4": 3.08, "B2GP-PLYP-D3(BJ)": 3.0, "CCSD(T)": 2.89}, {"member": "e⁻ + Ge(NMe2) → Ge + NMe2⁻ (X = NMe2, dimethylamido)", "note": "One determinant may give only part of the spin–orbit lowering of the free Ge, so thresholds that produce it may be too high.", "ωB97M-V": 2.67, "PBE0-D3(BJ)": 2.73, "r²SCAN-D4": 2.73, "B2GP-PLYP-D3(BJ)": 2.81, "CCSD(T)": 2.72}, {"member": "e⁻ + Ge(hmds) → Ge + hmds⁻ (X = hmds, bis(trimethylsilyl)amido)", "note": "One determinant may give only part of the spin–orbit lowering of the free Ge, so thresholds that produce it may be too high.", "ωB97M-V": 1.13, "PBE0-D3(BJ)": 1.29, "r²SCAN-D4": 1.22, "B2GP-PLYP-D3(BJ)": 1.32}, {"member": "e⁻ + Ge(OH) → Ge + OH⁻ (X = OH, hydroxo)", "note": "One determinant may give only part of the spin–orbit lowering of the free Ge, so thresholds that produce it may be too high.", "ωB97M-V": 2.5, "PBE0-D3(BJ)": 2.56, "r²SCAN-D4": 2.61, "B2GP-PLYP-D3(BJ)": 2.49, "CCSD(T)": 2.43}, {"member": "e⁻ + Ge(OMe) → Ge + OCH3⁻ (X = OMe, methoxo)", "note": "One determinant may give only part of the spin–orbit lowering of the free Ge, so thresholds that produce it may be too high.", "ωB97M-V": 2.16, "PBE0-D3(BJ)": 2.17, "r²SCAN-D4": 2.21, "B2GP-PLYP-D3(BJ)": 2.24, "CCSD(T)": 2.16}, {"member": "e⁻ + Ge(OEt) → Ge + OEt⁻ (X = OEt, ethoxo)", "note": "One determinant may give only part of the spin–orbit lowering of the free Ge, so thresholds that produce it may be too high.", "ωB97M-V": 2.06, "PBE0-D3(BJ)": 2.07, "r²SCAN-D4": 2.09, "B2GP-PLYP-D3(BJ)": 2.14, "CCSD(T)": 2.06}, {"member": "e⁻ + Ge(SH) → Ge + SH⁻ (X = SH, sulfanyl)", "note": "One determinant may give only part of the spin–orbit lowering of the free Ge, so thresholds that produce it may be too high.", "ωB97M-V": 1.04, "PBE0-D3(BJ)": 1.19, "r²SCAN-D4": 1.23, "B2GP-PLYP-D3(BJ)": 1.14, "CCSD(T)": 1.02}, {"member": "e⁻ + Ge(dmamp) → Ge + dmamp⁻ (X = dmamp, 1-dimethylamino-2-methyl-2-propoxo)", "note": "One determinant may give only part of the spin–orbit lowering of the free Ge, so thresholds that produce it may be too high.", "ωB97M-V": 2.3, "PBE0-D3(BJ)": 2.41, "r²SCAN-D4": 2.39, "B2GP-PLYP-D3(BJ)": 2.47}], "agreement": {"margin": 0.05, "all methods": {"on_each_member's_sign": {"agree": 17, "disagree": 0, "too_close_to_tell": 1}, "on_each_pair's_order": {"agree": 143, "disagree": 1, "too_close_to_tell": 9}}, "PBE0-D3(BJ) against ωB97M-V": {"on_each_member's_sign": {"agree": 17, "disagree": 0, "too_close_to_tell": 1}, "on_each_pair's_order": {"agree": 149, "disagree": 0, "too_close_to_tell": 4}, "mean_difference": 0.104, "mean_absolute_difference_as_percent_of_the_mean_size": 6.1, "mean_absolute_difference_in_changes_between_members_as_percent_of_their_mean_size": 5.8}, "r²SCAN-D4 against ωB97M-V": {"on_each_member's_sign": {"agree": 17, "disagree": 0, "too_close_to_tell": 1}, "on_each_pair's_order": {"agree": 147, "disagree": 0, "too_close_to_tell": 6}, "mean_difference": 0.107, "mean_absolute_difference_as_percent_of_the_mean_size": 6.3, "mean_absolute_difference_in_changes_between_members_as_percent_of_their_mean_size": 4.7}, "B2GP-PLYP-D3(BJ) against ωB97M-V": {"on_each_member's_sign": {"agree": 17, "disagree": 0, "too_close_to_tell": 1}, "on_each_pair's_order": {"agree": 146, "disagree": 0, "too_close_to_tell": 7}, "mean_difference": 0.0994, "mean_absolute_difference_as_percent_of_the_mean_size": 6.1, "mean_absolute_difference_in_changes_between_members_as_percent_of_their_mean_size": 7.1}, "CCSD(T) against ωB97M-V": {"on_each_member's_sign": {"agree": 16, "disagree": 0}, "on_each_pair's_order": {"agree": 118, "disagree": 0, "too_close_to_tell": 2}, "mean_difference": -0.0169, "mean_absolute_difference_as_percent_of_the_mean_size": 1.8, "mean_absolute_difference_in_changes_between_members_as_percent_of_their_mean_size": 3.7}}}, {"quantity": "the threshold at 0 K of dissociative ionisation, in eV", "methods_and_checks": ["A threshold is the least energy that an electron has to bring for the parts at rest, with no barrier or resonance calculated, and a negative one means that the step gives out energy. Single points in PySCF, in a triple-zeta basis with diffuse functions (quadruple zeta for CCSD(T)), on ωB97X-D3(BJ) structures, with a shared spin–orbit shift and, unless the value is vertical, zero-point energy. A member may never have been made. Each ion has the lowest form that any start reached. Other isomers weren't searched for, and may lie lower. The check that follows covers only the members that are marked as within it. On 16 measured thresholds of dissociative ionisation (of halomethanes, three hydrides and three carbonyls), ωB97M-V is off by a mean of 0.25 eV (2.1%), which passes the limit of 3% that was set beforehand, as do its trends."], "members": [{"member": "e⁻ + GeH → Ge⁺ + H + 2 e⁻ (X = H)", "ωB97M-V": 10.46, "PBE0-D3(BJ)": 10.56, "r²SCAN-D4": 10.76, "B2GP-PLYP-D3(BJ)": 10.45, "CCSD(T)": 10.59}, {"member": "e⁻ + GeMe → Ge⁺ + CH3 + 2 e⁻ (X = Me)", "ωB97M-V": 10.27, "PBE0-D3(BJ)": 10.42, "r²SCAN-D4": 10.45, "B2GP-PLYP-D3(BJ)": 10.28, "CCSD(T)": 10.35}, {"member": "e⁻ + GeEt → Ge⁺ + C2H5 + 2 e⁻ (X = Et)", "ωB97M-V": 10.08, "PBE0-D3(BJ)": 10.23, "r²SCAN-D4": 10.25, "B2GP-PLYP-D3(BJ)": 10.14, "CCSD(T)": 10.21}, {"member": "e⁻ + Ge(CF3) → Ge⁺ + CF3 + 2 e⁻ (X = CF3, trifluoromethyl)", "ωB97M-V": 10.29, "PBE0-D3(BJ)": 10.3, "r²SCAN-D4": 10.41, "B2GP-PLYP-D3(BJ)": 10.25, "CCSD(T)": 10.35}, {"member": "e⁻ + Ge(vinyl) → Ge⁺ + C2H3 + 2 e⁻ (X = vinyl, vinyl)", "ωB97M-V": 10.67, "PBE0-D3(BJ)": 10.83, "r²SCAN-D4": 10.89, "B2GP-PLYP-D3(BJ)": 10.78, "CCSD(T)": 10.78}, {"member": "e⁻ + Ge(SiH3) → Ge⁺ + SiH3 + 2 e⁻ (X = SiH3, silyl)", "ωB97M-V": 10.02, "PBE0-D3(BJ)": 10.18, "r²SCAN-D4": 10.26, "B2GP-PLYP-D3(BJ)": 10.06, "CCSD(T)": 10.1}, {"member": "e⁻ + GeF → Ge⁺ + F + 2 e⁻ (X = F)", "ωB97M-V": 12.93, "PBE0-D3(BJ)": 13.0, "r²SCAN-D4": 13.28, "B2GP-PLYP-D3(BJ)": 12.98, "CCSD(T)": 13.03}, {"member": "e⁻ + GeCl → Ge⁺ + Cl + 2 e⁻ (X = Cl)", "ωB97M-V": 11.73, "PBE0-D3(BJ)": 11.92, "r²SCAN-D4": 12.12, "B2GP-PLYP-D3(BJ)": 11.75, "CCSD(T)": 11.77}, {"member": "e⁻ + GeBr → Ge⁺ + Br + 2 e⁻ (X = Br)", "ωB97M-V": 11.08, "PBE0-D3(BJ)": 11.4, "r²SCAN-D4": 11.61, "B2GP-PLYP-D3(BJ)": 11.23, "CCSD(T)": 11.21}, {"member": "e⁻ + GeI → Ge⁺ + I + 2 e⁻ (X = I)", "ωB97M-V": 10.43, "PBE0-D3(BJ)": 10.8, "r²SCAN-D4": 10.98, "B2GP-PLYP-D3(BJ)": 10.63, "CCSD(T)": 10.57}, {"member": "e⁻ + Ge(NH2) → Ge⁺ + NH2 + 2 e⁻ (X = NH2, amido)", "ωB97M-V": 11.28, "PBE0-D3(BJ)": 11.43, "r²SCAN-D4": 11.56, "B2GP-PLYP-D3(BJ)": 11.36, "CCSD(T)": 11.41}, {"member": "e⁻ + Ge(NMe2) → Ge⁺ + NMe2 + 2 e⁻ (X = NMe2, dimethylamido)", "ωB97M-V": 10.79, "PBE0-D3(BJ)": 10.96, "r²SCAN-D4": 11.08, "B2GP-PLYP-D3(BJ)": 10.99, "CCSD(T)": 11.03}, {"member": "e⁻ + Ge(hmds) → Ge⁺ + hmds + 2 e⁻ (X = hmds, bis(trimethylsilyl)amido)", "ωB97M-V": 11.39, "PBE0-D3(BJ)": 11.56, "r²SCAN-D4": 11.63, "B2GP-PLYP-D3(BJ)": 11.66}, {"member": "e⁻ + Ge(OH) → Ge⁺ + OH + 2 e⁻ (X = OH, hydroxo)", "ωB97M-V": 11.86, "PBE0-D3(BJ)": 11.97, "r²SCAN-D4": 12.18, "B2GP-PLYP-D3(BJ)": 11.95, "CCSD(T)": 12.0}, {"member": "e⁻ + Ge(OMe) → Ge⁺ + OCH3 + 2 e⁻ (X = OMe, methoxo)", "ωB97M-V": 11.28, "PBE0-D3(BJ)": 11.37, "r²SCAN-D4": 11.55, "B2GP-PLYP-D3(BJ)": 11.46, "CCSD(T)": 11.5}, {"member": "e⁻ + Ge(OEt) → Ge⁺ + OEt + 2 e⁻ (X = OEt, ethoxo)", "note": "OEt keeps 1 imaginary mode, of up to 64i cm⁻¹, which pushing the atoms that way didn't remove.", "ωB97M-V": 11.26, "PBE0-D3(BJ)": 11.36, "r²SCAN-D4": 11.54, "B2GP-PLYP-D3(BJ)": 11.47, "CCSD(T)": 11.51}, {"member": "e⁻ + Ge(SH) → Ge⁺ + SH + 2 e⁻ (X = SH, sulfanyl)", "ωB97M-V": 10.96, "PBE0-D3(BJ)": 11.21, "r²SCAN-D4": 11.39, "B2GP-PLYP-D3(BJ)": 11.04, "CCSD(T)": 11.06}, {"member": "e⁻ + Ge(dmamp) → Ge⁺ + dmamp + 2 e⁻ (X = dmamp, 1-dimethylamino-2-methyl-2-propoxo)", "ωB97M-V": 11.89, "PBE0-D3(BJ)": 11.97, "r²SCAN-D4": 12.03, "B2GP-PLYP-D3(BJ)": 12.21}], "agreement": {"margin": 0.05, "all methods": {"on_each_member's_sign": {"agree": 18, "disagree": 0}, "on_each_pair's_order": {"agree": 138, "disagree": 7, "too_close_to_tell": 8}}, "PBE0-D3(BJ) against ωB97M-V": {"on_each_member's_sign": {"agree": 18, "disagree": 0}, "on_each_pair's_order": {"agree": 140, "disagree": 0, "too_close_to_tell": 13}, "mean_difference": 0.156, "mean_absolute_difference_as_percent_of_the_mean_size": 1.4, "mean_absolute_difference_in_changes_between_members_as_percent_of_their_mean_size": 11.0}, "r²SCAN-D4 against ωB97M-V": {"on_each_member's_sign": {"agree": 18, "disagree": 0}, "on_each_pair's_order": {"agree": 140, "disagree": 4, "too_close_to_tell": 9}, "mean_difference": 0.294, "mean_absolute_difference_as_percent_of_the_mean_size": 2.7, "mean_absolute_difference_in_changes_between_members_as_percent_of_their_mean_size": 15.9}, "B2GP-PLYP-D3(BJ) against ωB97M-V": {"on_each_member's_sign": {"agree": 18, "disagree": 0}, "on_each_pair's_order": {"agree": 146, "disagree": 0, "too_close_to_tell": 7}, "mean_difference": 0.112, "mean_absolute_difference_as_percent_of_the_mean_size": 1.1, "mean_absolute_difference_in_changes_between_members_as_percent_of_their_mean_size": 13.5}, "CCSD(T) against ωB97M-V": {"on_each_member's_sign": {"agree": 16, "disagree": 0}, "on_each_pair's_order": {"agree": 114, "disagree": 0, "too_close_to_tell": 6}, "mean_difference": 0.13, "mean_absolute_difference_as_percent_of_the_mean_size": 1.2, "mean_absolute_difference_in_changes_between_members_as_percent_of_their_mean_size": 7.8}}}, {"quantity": "the threshold at 0 K of dissociative attachment, with the electron on what remains, in eV", "methods_and_checks": ["A threshold is the least energy that an electron has to bring for the parts at rest, with no barrier or resonance calculated, and a negative one means that the step gives out energy. Single points in PySCF, in a triple-zeta basis with diffuse functions (quadruple zeta for CCSD(T)), on ωB97X-D3(BJ) structures, with a shared spin–orbit shift and, unless the value is vertical, zero-point energy. A member may never have been made. Each ion has the lowest form that any start reached. Other isomers weren't searched for, and may lie lower. Thresholds of attachment aren't checked against measurements."], "members": [{"member": "e⁻ + GeH → Ge⁻ + H (X = H)", "ωB97M-V": 1.65, "PBE0-D3(BJ)": 1.42, "r²SCAN-D4": 1.37, "B2GP-PLYP-D3(BJ)": 1.58, "CCSD(T)": 1.52}, {"member": "e⁻ + GeMe → Ge⁻ + CH3 (X = Me)", "ωB97M-V": 1.45, "PBE0-D3(BJ)": 1.28, "r²SCAN-D4": 1.06, "B2GP-PLYP-D3(BJ)": 1.4, "CCSD(T)": 1.28}, {"member": "e⁻ + GeEt → Ge⁻ + C2H5 (X = Et)", "ωB97M-V": 1.27, "PBE0-D3(BJ)": 1.09, "r²SCAN-D4": 0.86, "B2GP-PLYP-D3(BJ)": 1.26, "CCSD(T)": 1.14}, {"member": "e⁻ + Ge(CF3) → Ge⁻ + CF3 (X = CF3, trifluoromethyl)", "ωB97M-V": 1.47, "PBE0-D3(BJ)": 1.16, "r²SCAN-D4": 1.02, "B2GP-PLYP-D3(BJ)": 1.38, "CCSD(T)": 1.28}, {"member": "e⁻ + Ge(vinyl) → Ge⁻ + C2H3 (X = vinyl, vinyl)", "ωB97M-V": 1.86, "PBE0-D3(BJ)": 1.7, "r²SCAN-D4": 1.5, "B2GP-PLYP-D3(BJ)": 1.9, "CCSD(T)": 1.71}, {"member": "e⁻ + Ge(SiH3) → Ge⁻ + SiH3 (X = SiH3, silyl)", "ωB97M-V": 1.2, "PBE0-D3(BJ)": 1.05, "r²SCAN-D4": 0.87, "B2GP-PLYP-D3(BJ)": 1.18, "CCSD(T)": 1.03}, {"member": "e⁻ + GeF → Ge⁻ + F (X = F)", "ωB97M-V": 4.12, "PBE0-D3(BJ)": 3.86, "r²SCAN-D4": 3.89, "B2GP-PLYP-D3(BJ)": 4.1, "CCSD(T)": 3.96}, {"member": "e⁻ + GeCl → Ge⁻ + Cl (X = Cl)", "ωB97M-V": 2.91, "PBE0-D3(BJ)": 2.78, "r²SCAN-D4": 2.73, "B2GP-PLYP-D3(BJ)": 2.87, "CCSD(T)": 2.7}, {"member": "e⁻ + GeBr → Ge⁻ + Br (X = Br)", "ωB97M-V": 2.27, "PBE0-D3(BJ)": 2.26, "r²SCAN-D4": 2.22, "B2GP-PLYP-D3(BJ)": 2.35, "CCSD(T)": 2.14}, {"member": "e⁻ + GeI → Ge⁻ + I (X = I)", "ωB97M-V": 1.62, "PBE0-D3(BJ)": 1.67, "r²SCAN-D4": 1.59, "B2GP-PLYP-D3(BJ)": 1.75, "CCSD(T)": 1.5}, {"member": "e⁻ + Ge(NH2) → Ge⁻ + NH2 (X = NH2, amido)", "ωB97M-V": 2.47, "PBE0-D3(BJ)": 2.29, "r²SCAN-D4": 2.17, "B2GP-PLYP-D3(BJ)": 2.48, "CCSD(T)": 2.34}, {"member": "e⁻ + Ge(NMe2) → Ge⁻ + NMe2 (X = NMe2, dimethylamido)", "ωB97M-V": 1.98, "PBE0-D3(BJ)": 1.82, "r²SCAN-D4": 1.69, "B2GP-PLYP-D3(BJ)": 2.11, "CCSD(T)": 1.96}, {"member": "e⁻ + Ge(hmds) → Ge⁻ + hmds (X = hmds, bis(trimethylsilyl)amido)", "ωB97M-V": 2.58, "PBE0-D3(BJ)": 2.42, "r²SCAN-D4": 2.24, "B2GP-PLYP-D3(BJ)": 2.78}, {"member": "e⁻ + Ge(OH) → Ge⁻ + OH (X = OH, hydroxo)", "ωB97M-V": 3.05, "PBE0-D3(BJ)": 2.83, "r²SCAN-D4": 2.79, "B2GP-PLYP-D3(BJ)": 3.07, "CCSD(T)": 2.93}, {"member": "e⁻ + Ge(OMe) → Ge⁻ + OCH3 (X = OMe, methoxo)", "ωB97M-V": 2.46, "PBE0-D3(BJ)": 2.23, "r²SCAN-D4": 2.16, "B2GP-PLYP-D3(BJ)": 2.58, "CCSD(T)": 2.43}, {"member": "e⁻ + Ge(OEt) → Ge⁻ + OEt (X = OEt, ethoxo)", "note": "OEt keeps 1 imaginary mode, of up to 64i cm⁻¹, which pushing the atoms that way didn't remove.", "ωB97M-V": 2.45, "PBE0-D3(BJ)": 2.22, "r²SCAN-D4": 2.15, "B2GP-PLYP-D3(BJ)": 2.59, "CCSD(T)": 2.44}, {"member": "e⁻ + Ge(SH) → Ge⁻ + SH (X = SH, sulfanyl)", "ωB97M-V": 2.15, "PBE0-D3(BJ)": 2.07, "r²SCAN-D4": 2.0, "B2GP-PLYP-D3(BJ)": 2.16, "CCSD(T)": 1.99}, {"member": "e⁻ + Ge(dmamp) → Ge⁻ + dmamp (X = dmamp, 1-dimethylamino-2-methyl-2-propoxo)", "ωB97M-V": 3.08, "PBE0-D3(BJ)": 2.83, "r²SCAN-D4": 2.64, "B2GP-PLYP-D3(BJ)": 3.33}], "agreement": {"margin": 0.05, "all methods": {"on_each_member's_sign": {"agree": 18, "disagree": 0}, "on_each_pair's_order": {"agree": 138, "disagree": 7, "too_close_to_tell": 8}}, "PBE0-D3(BJ) against ωB97M-V": {"on_each_member's_sign": {"agree": 18, "disagree": 0}, "on_each_pair's_order": {"agree": 140, "disagree": 0, "too_close_to_tell": 13}, "mean_difference": -0.17, "mean_absolute_difference_as_percent_of_the_mean_size": 7.9, "mean_absolute_difference_in_changes_between_members_as_percent_of_their_mean_size": 11.2}, "r²SCAN-D4 against ωB97M-V": {"on_each_member's_sign": {"agree": 18, "disagree": 0}, "on_each_pair's_order": {"agree": 140, "disagree": 4, "too_close_to_tell": 9}, "mean_difference": -0.283, "mean_absolute_difference_as_percent_of_the_mean_size": 12.7, "mean_absolute_difference_in_changes_between_members_as_percent_of_their_mean_size": 15.6}, "B2GP-PLYP-D3(BJ) against ωB97M-V": {"on_each_member's_sign": {"agree": 18, "disagree": 0}, "on_each_pair's_order": {"agree": 146, "disagree": 0, "too_close_to_tell": 7}, "mean_difference": 0.0461, "mean_absolute_difference_as_percent_of_the_mean_size": 3.6, "mean_absolute_difference_in_changes_between_members_as_percent_of_their_mean_size": 12.9}, "CCSD(T) against ωB97M-V": {"on_each_member's_sign": {"agree": 16, "disagree": 0}, "on_each_pair's_order": {"agree": 114, "disagree": 0, "too_close_to_tell": 6}, "mean_difference": -0.127, "mean_absolute_difference_as_percent_of_the_mean_size": 5.9, "mean_absolute_difference_in_changes_between_members_as_percent_of_their_mean_size": 7.4}}}]}